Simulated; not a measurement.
{"formula": "Sc2ZrRu5B2", "space_group": "P4/mbm", "property": "optical response and colour of a metal", "method": {"name": "r²SCAN", "program": "dft", "known_error": "In our tests on 21 metals, its reflectance near 633 nm missed the measured one by 4 percentage points in the median, but by 19 to 28 in copper, TiN and AuAl₂, and in an earlier test by 38 in VN."}, "notes": ["The spectrum is that of independent particles, without local fields or spin–orbit coupling. The free electrons' damping isn't calculated, but taken as 0.1 eV. The transitions between bands are smeared by 0.1 eV, and their lifetimes, which would smooth peaks and dips, are left out.", "A reflectance is a flat surface's at normal incidence, and the colour is that of its mirror reflection in daylight. They and ε are means over polarisations. The film is free-standing and has that mean ε, and the sunlight is AM1.5G. The sphere is far smaller than the wavelength, and a value for a range is a mean over photon energy. The dip is the lowest clear local minimum from 390 to 750 nm, and its place is only rough.", "The lowest plasmon is taken as the first energy at which ε₁ rises through zero with an ε₂ under 2, or under 5 if that zero is sharp. The strongest peak of energy loss can lie far higher. Over 8 eV ε₁ often grazes zero, so the plasmon can be many eV wide, and another zero could have counted. Its energy hasn't been tested against measurement."], "values": {"unscreened_plasma_energy_of_free_electrons_eV": 3.62, "least_unscreened_plasma_energy_over_polarisations_eV": 2.57, "polarisation_of_plasmon_and_onset": "along c", "lowest_plasmon_eV": 13.61, "interband_onset_eV": null, "reflectance_percent": {"450 nm": 49, "550 nm": 45, "633 nm": 41, "650 nm": 42}, "permittivity_at_633_nm": {"ε1": 5.7, "ε2": 14}, "dip_in_reflectance": {"wavelength_nm": 620, "reflectance_percent": 41}, "interband_ε2": {"0.5 eV": 128, "0.75 eV": 58, "1 eV": 34, "1.25 eV": 23, "1.5 eV": 15, "2 eV": 14, "3 eV": 22, "5 eV": 14}, "colour_CIELAB": {"L*": 73, "a*": -3, "b*": -5, "C*": 6}, "sunlight_absorbed_by_an_opaque_piece_percent": 42, "daylight_through_a_10_nm_film_percent": 27, "width_of_hyperbolic_range_eV": 0.0, "absorption_of_a_small_sphere_in_water_um2_per_um3": {"400 to 700 nm": 11, "700 to 1350 nm": 6.8}, "mean_interband_ε2_from_800_to_2500_nm": 44}, "structure": {"cell": {"a": 9.495, "c": 3.084}, "sites": [["Sc", "4g", 0.1737, 0.6737, 0], ["Zr", "2a", 0, 0, 0], ["Ru", "2c", 0, 0.5, 0.5], ["Ru", "8j", 0.0735, 0.2205, 0.5], ["B", "4g", 0.3784, 0.8784, 0]], "relaxed_in": "r²SCAN", "starting_structure": "a calculated one from the Alexandria database"}, "ground_state": {"method": "r²SCAN", "program": "dft", "energy_above_hull_meV_per_atom": 71, "magnetic_order": "none"}, "notes_on_the_results": {"notes": ["The free electrons' plasma energy is 3.62 eV (2.6 across c and 5.1 along c). The plasmon is given for light polarised along c, where the crystal conducts best. That polarisation's ε₁ first rises through zero at 1.27 eV, but with an ε₂ of 14 that is too damped to count as a plasmon. The lowest zero that is sharp, or has little loss, is the plasmon at 13.61 eV.", "Up to 8 eV, the mean ε₂ of the transitions between bands has a local peak of 23 at 3.1 eV. For light polarised along c, the ε₂ of the transitions between bands is already over 1 at 0.3 eV, the lowest energy that is looked at, so no onset is given. A clear window, in which it stays under 1 just above the plasmon, is looked for only where the plasmon lies under 5 eV.", "At 633 nm, by axis, ε is 4.1 + 9.2i across c and 9.0 + 25i along c. Depending on the polarisation, it reflects 35% across c and 53% along c, a contrast of 18 points.", "Between 0.5 and 5 eV, a small sphere of it in water absorbs with its most prominent peak at 1.76 eV, where its cross-section for each volume is 15 μm² per μm³ and ε is −1.8 + 9.5i for the polarisation that absorbs most. By 5 eV that cross-section has risen further, to 37. The sphere's plasmon needs ε₁ near −3.5 and a small ε₂.", "From 3.55 eV to 4.59 eV, ε₁ is negative for one polarisation and positive for another, and that is the widest of several such stretches. But to count as hyperbolic it has to be larger in size than ε₂ in both, and no such range is 0.05 eV wide. Within that stretch it comes nearest at 3.80 eV, where ε is −1.0 + 16i across c and 0.46 + 15i along c."]}, "run_times": {"this_property": ["r²SCAN single point with independent-particle optics (20 atoms, 224 k-points, 112-point k-mesh for the optics, 290 bands, k·p interpolation between the k-points): 5.3 min on 4 vCPUs (Intel Xeon)."]}}